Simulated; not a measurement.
{"formula": "NiTcF6", "space_group": "R-3", "property": "effective masses", "method": {"name": "r²SCAN+U without spin–orbit coupling or phonons, as the bare bands' conductivity masses, averaged over each edge's carriers at 300 K", "program": "The DFT code and BoltzTraP2 26.3.1"}, "notes": ["A carrier's mass is the harmonic mean over directions.", "The distance to the next band is the least at one k-point, among the states within 0.1 eV of the edge.", "A density-of-states mass is that of one band with both spins which would hold as many carriers.", "The moments are held in their order, which a real crystal may have lost at 300 K. Another order, even of nearly the same energy, can halve or double a heavy mass.", "These masses can depend strongly on the U, and with the same U two codes differed by a quarter in one of our tests. Real carriers in such a crystal may hop as small polarons, which are left out.", "Coordinates of k are in the reciprocal axes of the conventional cell.", "The remaining notes are on the crystal's structure and ground state.", "r²SCAN+U can choose the wrong magnetic order, or give one to a crystal that really has none."], "caution": "Some of these results are doubtful; see the notes after them.", "structure": {"cell": {"a": 5.055, "c": 13.726}, "sites": [["Ni", "3a", 0, 0, 0], ["Tc", "3b", 0, 0, 0.5], ["F", "18f", 0.0054, 0.3708, 0.2488]], "relaxed_in": "r²SCAN+U (U = 2.4 eV on Ni)", "starting_structure": "a calculated one from the Open Quantum Materials Database"}, "values": {"electron_mass_mₑ": 15, "electron_masses_by_direction_mₑ": {"in the ab plane": 11, "along c": 40}, "electron_density_of_states_mass_mₑ": 16, "effective_density_of_conduction_states_at_300_K_per_cm3": 1.6e+21, "conduction_bottom_at": "zone-boundary point k = (0, 0.5, 1)", "distance_to_the_next_conduction_band_of_its_spin_eV": 0.01, "distance_to_the_conduction_bottom_of_the_other_spin_eV": 0.66, "hole_mass_mₑ": 11, "hole_masses_by_direction_mₑ": {"in the ab plane": 12, "along c": 8.4}, "hole_density_of_states_mass_mₑ": 10, "effective_density_of_valence_states_at_300_K_per_cm3": 8.1e+20, "valence_top_at": "zone-boundary point k = (0, 0.5, 1)", "distance_to_the_next_valence_band_of_its_spin_eV": 0.04, "distance_to_the_valence_top_of_the_other_spin_eV": 1.71}, "ground_state": {"method": "r²SCAN+U", "program": "dft", "energy_above_hull_meV_per_atom": 0, "magnetic_order": "ferrimagnetic"}, "notes_on_the_results": {"notes": ["The remaining notes are on the crystal's structure and ground state.", "The crystal has moments on Tc, which has no U, and in our tests on such compounds the gap in r²SCAN+U was typically a third of HSE06's."], "on_the_method": {"known_error": "We have no test on magnets or on bands as narrow as its electrons' and holes', whose masses depend strongly on the functional and the U, and whose real carriers often hop as small polarons."}}, "run_times": {"this_property": ["r²SCAN+U single point with band energies, 4 runs (8 atoms, 432 k-points, spin-polarised): from 5 s (bands at 90 k-points) to 19 s (bands at 320 k-points) on 16 vCPUs, summing to 55 s.", "BoltzTraP2, band interpolation and Boltzmann transport (8 atoms, 6 bands, 356 irreducible k-points): 7 s on 4 vCPUs (Intel Xeon).", "Together these used 15 vCPU-minutes."]}}